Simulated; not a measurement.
{"formula": "Y5RhPt2", "space_group": "Pbam", "property": "electric field gradients and quadrupole couplings", "method": {"name": "r²SCAN", "program": "dft", "known_error": "These runs use's own PAW data, which differ from the ground state's."}, "notes": ["The gradients are for atoms at rest. Vzz is the tensor's principal value of largest size. A site's number counts its element's sites in the structure's order.", "Spin–orbit coupling is left out, which can move the gradients at and beside Pt. In our tests it moved some heavy elements' by next to nothing, and Bi's in Bi₂Se₃ by over half.", "We haven't compared a gradient at Pt with measurement, so the known error doesn't cover it."], "caution": "Some of these results are doubtful; see the notes after them.", "values": {"sites": {"Y1": {"Vzz_1e21_V_per_m2": 8.74, "asymmetry": 0.18}, "Y2": {"Vzz_1e21_V_per_m2": 3.92, "asymmetry": 0.53}, "Y3": {"Vzz_1e21_V_per_m2": 2.56, "asymmetry": 0.42}, "Rh": {"Vzz_1e21_V_per_m2": -11.8, "asymmetry": 0.06}, "Pt": {"Vzz_1e21_V_per_m2": -1.96, "asymmetry": 0.49, "Vzz_axis": "at 50° to its shortest bond (to Y)"}}}, "structure": {"cell": {"a": 7.759, "b": 12.013, "c": 4.221}, "sites": [["Y", "2a", 0, 0, 0], ["Y", "4g", 0.1651, 0.2995, 0], ["Y", "4h", 0.1749, 0.5926, 0.5], ["Rh", "2c", 0, 0.5, 0], ["Pt", "4h", 0.0376, 0.8261, 0.5]], "relaxed_in": "r²SCAN", "starting_structure": "a calculated one from the Alexandria database"}, "ground_state": {"method": "r²SCAN", "program": "dft", "energy_above_hull_meV_per_atom": 30, "magnetic_order": "none"}, "notes_on_the_results": {"notes": ["At Pt, a coarser mesh of k-points changes the gradient by 9%.", "By Löwdin's projections in the DFT code, Pt's d orbitals hold 9.06 electrons, and dxy + dx²−y² − (dxz + dyz)/2 − dz² is −0.02, with z along the axis of Vzz. These counts move charge from anions to cations, so they compare only between sites with like neighbours, and to about 0.03 electron. A positive imbalance makes Vzz more positive, but uneven p orbitals, which aren't counted, often outweigh it.", "The gradient at Pt is what is left of large parts that cancel.", "At Y1, Y2, Y3 and Rh, a coarser mesh of k-points may change the gradient by up to a quarter, or by 0.04 × 10²¹ V/m² where it is small."]}, "run_times": {"this_property": ["r²SCAN single point with electric field gradients (16 atoms, 480 k-points): 3.2 min on 4 vCPUs (Intel Xeon).", "r²SCAN single point with electric field gradients on a coarser k-mesh as a check (16 atoms, 240 k-points): 2.2 min on 4 vCPUs (Intel Xeon).", "r²SCAN single point (16 atoms, 240 k-points): 21 s on 16 vCPUs (AMD EPYC).", "Together these used 27 vCPU-minutes."]}}